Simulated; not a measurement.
{"formula": "Pd5AgGe2", "space_group": "Immm", "property": "Bader charges", "method": {"name": "r²SCAN, with Bader's analysis of the density", "program": "our DFT code", "known_error": "In our tests on over 100 crystals, our DFT code's and VASP's mean charges of an element differed by 0.01 e in the median, and by about 0.3 e at most, in perchlorates, where our DFT code's match a calculation with all the electrons."}, "notes": ["A Bader charge is not an oxidation state: in a salt it's usually smaller, and in an alloy it also counts how the atoms share the space.", "Our own script averages the atoms' charges, and gives any maximum of the density on a bond between two like atoms of a non-metal or metalloid to those atoms.", "Electrons between the atoms, as in an electride, count as an atom's unless the density has a maximum there."], "values": {"mean_charges_e": {"Pd": -0.21, "Ag": 0.07, "Ge": 0.5}, "mean_basin_volumes_Å3": {"Pd": 16.4, "Ag": 17.3, "Ge": 13.3}}, "structure": {"cell": {"a": 3.049, "b": 7.462, "c": 11.046}, "sites": [["Pd", "2a", 0, 0, 0], ["Pd", "8l", 0, 0.254, 0.3639], ["Ag", "2d", 0.5, 0, 0.5], ["Ge", "4i", 0, 0, 0.2241]], "relaxed_in": "r²SCAN", "starting_structure": "a calculated one from the Alexandria database"}, "ground_state": {"method": "r²SCAN", "program": "our DFT code", "energy_above_hull_meV_per_atom": 92, "magnetic_order": "none"}, "run_times": {"this_property": ["Our DFT code, r²SCAN single point with Bader charges (8 atoms, 864 k-points): 42 s on 4 vCPUs (AMD EPYC)."]}}